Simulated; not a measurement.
{"formula": "Hf2PdPt9", "space_group": "P4/mmm", "property": "orbital make-up of the electronic states", "method": {"name": "r²SCAN, with Löwdin's projections of the states", "program": "our DFT code", "known_error": "In our tests on 61 crystals, our DFT code and VASP agreed within 0.05 eV on a centre and 1 point on a share nine times in ten, but another choice of orbitals often changes a share by 10 to 60% of itself, and typically moves a centre by 0.1 eV, or by 0.3 for an early metal's d and 0.7 for a metal's p."}, "notes": ["Our DFT code projects the states on free atoms' orbitals, made orthogonal by Löwdin's method, and our own script averages over energy, so counts and shares are approximate.", "A shell's centre is the mean energy of the middle 80% of its filled states, over all its element's atoms, and its marks are the means around their 10% and 90% points. Its count includes its share of the bonds, so a formally empty shell has one too.", "Energies are from the Fermi level, and states are counted down to −12 eV, or −17 for Hf 5d. A shell may have gaps between its marks, so its centre is a mean and needn't be a level. Weight in a distant band can pull a mark far out, and the centre too.", "Densities of states are of both spins, and are converged to about 5%, except beside narrow peaks and in dips. Those at the Fermi level are averaged over about 0.1 eV, so beside a steep edge they take in its tail.", "The rest of the states lies in shells that aren't named, such as most elements' outer s, or in no orbital, as between the atoms. Most metals' empty p shells aren't projected on, so their neighbours' counts and shares take in part of that weight.", "These states are calculated without spin–orbit coupling, which would split Hf 5d and Pt 5d."], "structure": {"cell": {"a": 3.984, "c": 11.941}, "sites": [["Hf", "2g", 0, 0, 0.3275], ["Pd", "1a", 0, 0, 0], ["Pt", "1c", 0.5, 0.5, 0], ["Pt", "2e", 0, 0.5, 0.5], ["Pt", "2h", 0.5, 0.5, 0.3338], ["Pt", "4i", 0, 0.5, 0.1674]], "relaxed_in": "r²SCAN", "starting_structure": "a calculated one from the Alexandria database"}, "values": {"filled_shells": {"Hf 5d": {"electrons_per_atom": 2.9, "centre_eV": -3.92, "lower_mark_eV": -6.5, "upper_mark_eV": -1.1}, "Pd 4d": {"electrons_per_atom": 9.2, "centre_eV": -2.44, "lower_mark_eV": -5.1, "upper_mark_eV": -0.6}, "Pt 5d": {"electrons_per_atom": 8.9, "centre_eV": -3.53, "lower_mark_eV": -5.9, "upper_mark_eV": -1.0}}, "states_at_the_fermi_level_per_eV_per_atom": 0.8, "mean_states_per_eV_per_atom_in_ranges_from_the_fermi_level": {"−1.5 to 0 eV": 0.94, "−0.3 to 0 eV": 0.95, "0 to 0.3 eV": 0.6, "0 to 1.5 eV": 0.26}, "shares_at_the_fermi_level_percent": {"Pt 5d": 71, "Pd 4d": 12, "Hf 5d": 6, "the rest": 11}, "states_at_the_fermi_level_per_eV_per_atom_of_its_element": {"Hf 5d": 0.29, "Pd 4d": 1.12, "Pt 5d": 0.77}}, "ground_state": {"method": "r²SCAN", "program": "our DFT code", "energy_above_hull_meV_per_atom": 5, "magnetic_order": "none"}, "notes_on_the_results": {"notes": ["Within 1.5 eV of the Fermi level the density of states, per eV and atom and averaged over about 0.1 eV, is highest (1.19) at the lower end of that range. Within 1.5 eV of the Fermi level it is lowest (0.066) at +1.05 eV."]}, "run_times": {"this_property": ["Our DFT code, r²SCAN single point with density of states (12 atoms, 243 k-points, 1,734-point k-mesh for the density of states): 37 s on 16 vCPUs (Intel Xeon)."]}}